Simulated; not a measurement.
{"formula": "Ba4Ru3O10", "space_group": "I4/mmm", "property": "magnetic ground state among collinear orders", "method": {"name": "r²SCAN", "program": "dft", "known_error": "On oxides and halides that come out as metals without a U in our tests, it told rightly whether a magnet has a net moment or is an antiferromagnet in 25 of 44, and gave moments to 32 of 38 that have no magnetic order. Its competing phases and elements may have used one too. Put on one zero, their energies agreed within 0.13 meV per atom in nine of ten, but about one magnetic run in fifty ended in another state."}, "notes": ["The moments are spins alone, and a site's is that within a sphere whose radius is about 0.4 of its atom's shortest bond. That holds only a third to three quarters of a 4d or 5d ion's spin.", "A label such as Ru1 counts that element's sites, in the structure's order.", "Without a U, r²SCAN can turn an insulating oxide or halide with moments into a metal.", "r²SCAN can give a metal moments that are too large, or that the real one lacks, and can choose the wrong order."], "caution": "Some of these results are doubtful; see the notes after them.", "values": {"magnetic_order": "ferromagnetic", "kind_of_order_is_decided_in_this_method": false, "net_moment_μB_per_formula_unit": 6.2, "magnetisation_T": 0.31, "site_moments_μB": {"Ru1": 1.19, "Ru2": 1.12, "O1": 0.18, "O2": 0.21, "O3": 0.05, "O4": 0.19}, "spin_polarisation_at_fermi_level_percent": -81, "list_of_orders": [{"order": "parallel spins", "energy_meV_per_magnetic_atom": 0}, {"order": "spins opposed in none of the Ru1–Ru1 pairs at 4.02 Å, none of the Ru2–Ru2 pairs at 4.02 Å, none of the Ru1–Ru2 pairs at 4.05 Å and all of the Ru2–Ru2 pairs at 7.17 Å", "energy_meV_per_magnetic_atom": 0.5}, {"order": "spins opposed in 1/4 of the Ru1–Ru1 pairs at 4.02 Å, 1/4 of the Ru2–Ru2 pairs at 4.02 Å, none of the Ru1–Ru2 pairs at 4.05 Å and 1/4 of the Ru2–Ru2 pairs at 7.17 Å", "energy_meV_per_magnetic_atom": 23}, {"order": "spins opposed in all of the Ru1–Ru1 pairs at 4.02 Å, all of the Ru2–Ru2 pairs at 4.02 Å, all of the Ru1–Ru2 pairs at 4.05 Å and half of the Ru2–Ru2 pairs at 7.17 Å (0.6 to 1.0 μB on Ru)", "energy_meV_per_magnetic_atom": 199}]}, "structure": {"cell": {"a": 4.015, "c": 29.402}, "sites": [["Ba", "4e", 0, 0, 0.2981], ["Ba", "4e", 0, 0, 0.4319], ["Ru", "2a", 0, 0, 0], ["Ru", "4e", 0, 0, 0.1378], ["O", "4c", 0, 0.5, 0], ["O", "4e", 0, 0, 0.0676], ["O", "4e", 0, 0, 0.2059], ["O", "8g", 0, 0.5, 0.1375]], "relaxed_in": "r²SCAN", "starting_structure": "a calculated one from the Alexandria database"}, "ground_state": {"method": "r²SCAN", "program": "dft", "energy_above_hull_meV_per_atom": 22}, "notes_on_the_results": {"notes": ["By their coarse meshes of k-points, the list's energies can be several meV off.", "The polarisation is averaged over about 0.1 eV, and is negative since it favours the minority spin.", "The crystal lies 22 meV per atom above another structure of this formula, one from the Materials Project in space group Cmce.", "The magnetic order is undecided, since the lowest states are too close to rank with confidence. One of them has opposed spins and no net moment, and the values are for another. The pairs that O bridges at over 140° are Ru–O–Ru at 4.02 Å (179 to 180°) and 4.05 Å (180°).", "This is the lowest state found from 12 collinear starts. The list's distances and energies, per Ru, are from rougher runs with fewer k-points, on the structure relaxed from parallel spins. With the two compared states relaxed and with the full k-points, the best other state lies 0.5 meV per Ru higher. The list leaves out further states, from +25 up.", "The ground state leaves out spin–orbit coupling, which is strong on Ru, and can change or remove the moments, and with them the order and any gap."]}}